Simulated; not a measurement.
{"formula": "Rb4AuCl3", "space_group": "Cmmm", "property": "electric field gradients and quadrupole couplings", "method": {"name": "r²SCAN+rVV10", "program": "dft", "known_error": "These runs use's own PAW data, which differ from the ground state's."}, "notes": ["The gradients are for atoms at rest. Vzz is the tensor's principal value of largest size. A coupling is the size of eQVzz/h, for the isotope's tabulated quadrupole moment Q (Stone, IAEA, INDC(NDS)-0833, 2021). A site's number counts its element's sites in the structure's order.", "Spin–orbit coupling is left out, which can move the gradients at and beside Au. In our tests it moved some heavy elements' by next to nothing, and Bi's in Bi₂Se₃ by over half.", "The remaining notes are on the crystal's structure and ground state.", "In our tests on compounds of Rh, Ir, Pd, Pt or Au with oxygen or a halogen, the gap in r²SCAN+rVV10 was typically 30 to 50% narrower than HSE06's, which may itself be too wide.", "With spin–orbit coupling a gap in r²SCAN+rVV10 is usually too narrow, so it needn't be nearer the real one than the gap without."], "caution": "Some of these results are doubtful; see the notes after them.", "values": {"sites": {"Rb1": {"Vzz_1e21_V_per_m2": -0.37, "asymmetry": 0.25, "isotope": "87Rb", "quadrupole_coupling_size_MHz": 1.2, "highest_NQR_line_MHz": 0.609}, "Rb2": {"Vzz_1e21_V_per_m2": 0.48, "asymmetry": 0.59, "isotope": "87Rb", "quadrupole_coupling_size_MHz": 1.55, "highest_NQR_line_MHz": 0.82}, "Au": {"Vzz_1e21_V_per_m2": -1.04, "asymmetry": 0.88, "Vzz_axis": "along c", "isotope": "197Au", "quadrupole_coupling_size_MHz": 13.8, "highest_NQR_line_MHz": 7.71}, "Cl1": {"Vzz_1e21_V_per_m2": 0.149, "asymmetry": 0.74, "isotope": "35Cl", "quadrupole_coupling_size_MHz": 0.295, "highest_NQR_line_MHz": 0.161}, "Cl2": {"Vzz_1e21_V_per_m2": 0.32, "asymmetry": 0.48, "isotope": "35Cl", "quadrupole_coupling_size_MHz": 0.629, "highest_NQR_line_MHz": 0.326}}}, "structure": {"cell": {"a": 9.409, "b": 13.249, "c": 4.661}, "sites": [["Rb", "4g", 0.2405, 0, 0], ["Rb", "4j", 0, 0.2457, 0.5], ["Au", "2c", 0.5, 0, 0.5], ["Cl", "2d", 0, 0, 0.5], ["Cl", "4e", 0.25, 0.25, 0]], "relaxed_in": "r²SCAN+rVV10", "starting_structure": "a calculated one from the Alexandria database"}, "ground_state": {"method": "r²SCAN+rVV10", "program": "dft", "energy_above_hull_meV_per_atom": 39, "magnetic_order": "none"}, "notes_on_the_results": {"notes": ["By Löwdin's projections in the DFT code, Au's d orbitals hold 9.96 electrons, and dxy + dx²−y² − (dxz + dyz)/2 − dz² is 0.00, with z along the axis of Vzz. These counts move charge from anions to cations, so they compare only between sites with like neighbours, and to about 0.03 electron. A positive imbalance makes Vzz more positive, but uneven p orbitals, which aren't counted, often outweigh it.", "The gradient at Au is less sure than the known error says. Those of linear gold(I) were 11 to 38% too small, and those of square-planar gold(III) up to 1.9 mm/s off, most of all where the measured one is near zero.", "Where the asymmetry is near 1, Vzz's sign and axis say little."]}, "run_times": {"this_property": ["r²SCAN+rVV10 single point with electric field gradients (8 atoms, 128 k-points): 21 s on 4 vCPUs (Intel Xeon).", "r²SCAN+rVV10 single point (8 atoms, 128 k-points): 32 s on 4 vCPUs (Intel Xeon).", "Together these used 3.5 vCPU-minutes."]}}